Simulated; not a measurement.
{"formula": "La3NiSn3Ge2", "space_group": "P-62m", "property": "optical response and colour of a metal", "method": {"name": "r²SCAN", "program": "dft", "known_error": "In our tests on 21 metals, its reflectance near 633 nm missed the measured one by 4 percentage points in the median, but by 19 to 28 in copper, TiN and AuAl₂, and in an earlier test by 38 in VN."}, "notes": ["The spectrum is that of independent particles, without local fields or spin–orbit coupling. The free electrons' damping isn't calculated, but taken as 0.1 eV. The transitions between bands are smeared by 0.1 eV, and their lifetimes, which would smooth peaks and dips, are left out.", "A reflectance is a flat surface's at normal incidence, and the colour is that of its mirror reflection in daylight. They and ε are means over polarisations. The film is free-standing and has that mean ε, and the sunlight is AM1.5G. The sphere is far smaller than the wavelength, and a value for a range is a mean over photon energy. The dip is the lowest clear local minimum from 390 to 750 nm, and its place is only rough.", "r²SCAN misplaces the f levels of La, so the transitions from or to them are unreliable.", "The lowest plasmon is taken as the first energy at which ε₁ rises through zero with an ε₂ under 2, or under 5 if that zero is sharp. The strongest peak of energy loss can lie far higher. Over 8 eV ε₁ often grazes zero, so the plasmon can be many eV wide, and another zero could have counted. Its energy hasn't been tested against measurement."], "values": {"unscreened_plasma_energy_of_free_electrons_eV": 2.97, "least_unscreened_plasma_energy_over_polarisations_eV": 2.03, "polarisation_of_plasmon_and_onset": "across c", "lowest_plasmon_eV": 13.49, "interband_onset_eV": null, "reflectance_percent": {"450 nm": 55, "550 nm": 53, "633 nm": 57, "650 nm": 56}, "permittivity_at_633_nm": {"ε1": 0.69, "ε2": 26}, "dip_in_reflectance": {"wavelength_nm": 520, "reflectance_percent": 52}, "interband_ε2": {"0.5 eV": 90, "0.75 eV": 44, "1 eV": 27, "1.25 eV": 25, "1.5 eV": 30, "2 eV": 25, "3 eV": 16, "5 eV": 8.1}, "colour_CIELAB": {"L*": 78, "a*": 4, "b*": -1, "C*": 4}, "sunlight_absorbed_by_an_opaque_piece_percent": 42, "daylight_through_a_10_nm_film_percent": 22, "width_of_hyperbolic_range_eV": 0.0, "absorption_of_a_small_sphere_in_water_um2_per_um3": {"400 to 700 nm": 13, "700 to 1350 nm": 5.5}, "mean_interband_ε2_from_800_to_2500_nm": 38}, "structure": {"cell": {"a": 7.681, "c": 4.373}, "sites": [["La", "3f", 0.395, 0, 0], ["Ni", "1a", 0, 0, 0], ["Sn", "3g", 0.7663, 0, 0.5], ["Ge", "2d", "1/3", "2/3", 0.5]], "relaxed_in": "r²SCAN", "starting_structure": "a calculated one from the Alexandria database"}, "ground_state": {"method": "r²SCAN", "program": "dft", "energy_above_hull_meV_per_atom": 122, "magnetic_order": "none"}, "notes_on_the_results": {"notes": ["The free electrons' plasma energy is 2.97 eV (3.3 across c and 2.0 along c). The plasmon is given for light polarised across c, where the crystal conducts best. That polarisation's ε₁ first rises through zero at 1.05 eV, but with an ε₂ of 29 that is too damped to count as a plasmon. The lowest zero that is sharp, or has little loss, is the plasmon at 13.49 eV.", "For light polarised across c, the ε₂ of the transitions between bands is already over 1 at 0.3 eV, the lowest energy that is looked at, so no onset is given. A clear window, in which it stays under 1 just above the plasmon, is looked for only where the plasmon lies under 5 eV.", "At 633 nm, by axis, ε is −0.84 + 31i across c and 3.7 + 18i along c. Depending on the polarisation, it reflects 61% across c and 48% along c, a contrast of 12 points by the unrounded values.", "The absorption of a small sphere of it in water has no strong, clear peak between 0.5 and 5 eV, but rises to 66 μm² per μm³ by 5 eV. The sphere's plasmon needs ε₁ near −3.5 and a small ε₂.", "From 1.95 eV to 3.22 eV, ε₁ is negative for one polarisation and positive for another, and that is the widest of several such stretches. But to count as hyperbolic it has to be larger in size than ε₂ in both, and no such range is 0.05 eV wide. Within that stretch it comes nearest at 2.16 eV, where ε is −5.7 + 23i across c and 4.7 + 13i along c."]}, "run_times": {"this_property": ["r²SCAN single point with independent-particle optics (9 atoms, 360 k-points, 166 bands, k·p interpolation between the k-points): 2.6 min on 4 vCPUs (Intel Xeon)."]}}